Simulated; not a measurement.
{"formula": "C2H4O6P2Sn2", "space_group": "P2_1/c", "property": "relaxed structure and formation energy", "method": {"name": "r²SCAN+rVV10", "program": "dft", "known_error": "On molecular and organic crystals with hydrogen in our tests, none with a Hubbard U, it put 14 formation energies 0.1 eV per atom below their measured enthalpies, and made volumes 5% too small, on average. Its competing phases and elements may have used any of our builds. Put on one zero, their energies agreed within 0.13 meV per atom in nine of ten, but about one magnetic run in fifty ended in another state."}, "notes": ["A learned potential took the relaxation's first steps, and DFT finished it. No distortion of lower symmetry was looked for, except any that an order of spins or orbitals brings, so the crystal may be unstable against one.", "The values with spin–orbit coupling rest on a further run, with no atom moved. All the others leave it out.", "The hull is built from a list of measured and predicted phases of these elements, in the same method. Most of those were relaxed by a learned potential and then loosely by DFT, which in a few left the potential's cell as it was.", "The formation energy leaves out zero-point energy, which matters with so much hydrogen.", "The groups are judged by their atoms' distances, and leave out bonds to metals.", "A label such as H1 counts that element's sites, in the structure's order.", "Our list of phases has no other structure of this formula, so none was compared.", "The gap in r²SCAN+rVV10 is typically 20 to 30% too narrow, by our tests."], "structure": {"cell": {"a": 4.614, "b": 13.357, "c": 6.411, "beta": 99.71}, "sites": [["Sn", "4e", 0.1124, 0.1537, 0.0206], ["H", "4e", 0.1988, 0.5126, 0.8564], ["H", "4e", 0.4719, 0.0725, 0.683], ["C", "4e", 0.4104, 0.5415, 0.9372], ["P", "4e", 0.3242, 0.6435, 0.1], ["O", "4e", 0.1157, 0.7114, 0.9512], ["O", "4e", 0.1873, 0.5972, 0.2789], ["O", "4e", 0.3898, 0.2005, 0.3096]], "relaxed_in": "r²SCAN+rVV10", "before_relaxation": {"source": "a measured one from the Crystallography Open Database", "space_group": "P2_1/c", "cell": {"a": 4.644, "b": 13.451, "c": 6.477, "beta": 100.26}, "sites": [["Sn", "4e", 0.1009, 0.1544, 0.0253], ["H", "4e", 0.2321, 0.5146, 0.8612], ["H", "4e", 0.4747, 0.0669, 0.664], ["C", "4e", 0.4138, 0.5416, 0.9379], ["P", "4e", 0.3299, 0.6437, 0.0992], ["O", "4e", 0.1237, 0.7113, 0.9505], ["O", "4e", 0.1937, 0.5982, 0.2764], ["O", "4e", 0.3843, 0.1997, 0.3101]]}}, "values": {"formation_energy_eV_per_atom": -1.317, "energy_above_hull_meV_per_atom": 9, "cohesive_energy_eV_per_atom": 4.81, "band_gap_eV": 4.0, "gap_is_direct": true, "least_direct_gap_eV": 4.0, "density_g_per_cm3": 3.61, "volume_Å3_per_atom": 12.17, "magnetic_order": "none", "formation_energy_with_spin_orbit_eV_per_atom": -1.313, "band_gap_with_spin_orbit_eV": 3.98, "least_direct_gap_with_spin_orbit_eV": 3.98, "covalent_groups_of_non_metals_per_formula_unit": {"C2H4O6P2": 1}, "dimensions_of_bonding": 3, "is_polar": false, "nearest_neighbours_Å": {"H–C": 1.1, "P–O": 1.53, "Sn–O": 2.11}, "neighbours": {"Sn": "4 O (3 at 2.11 to 2.18 and 1 at 2.80 Å) [SnO₃ trigonal pyramid; 1 more O at 3.13 Å]", "H1 and H2": "1 C at 1.10 Å", "C": "2 H at 1.10 Å (108° apart), 1 C at 1.53 Å and 1 P at 1.80 Å (C–C–P 113°)", "P": "3 O (2 at 1.53 and 1 at 1.55 Å) and 1 C at 1.80 Å", "O1 and O2": "1 P at 1.53 Å and 1 Sn at 2.11 to 2.18 Å (P–O–Sn 133 to 136°)", "O3": "1 P at 1.55 Å and 2 Sn at 2.16 and 2.80 Å"}, "lowest_mixture_of_other_formulas": [{"formula": "SnH3CPO3", "space_group": "P2_1/c", "share_of_atoms": 0.75, "formation_energy_eV_per_atom": -1.217}, {"formula": "Sn2P2O7", "space_group": "P-1", "share_of_atoms": 0.196, "formation_energy_eV_per_atom": -2.099, "structure_is_from": "the Materials Project"}, {"formula": "C", "share_of_atoms": 0.042}, {"formula": "SnP", "space_group": "P-3", "share_of_atoms": 0.012, "formation_energy_eV_per_atom": -0.064, "structure_is_from": "our own calculations"}], "energy_above_that_mixture_meV_per_atom": 9}, "measured": ["Measured at an unlisted temperature: a = 4.644 Å, b = 13.451 Å, c = 6.477 Å and β = 100.26° (Chemistry of Materials, 2003; COD 4000255). The relaxed volume is 2.2% smaller. In the measured cell, the relaxed fractional coordinates put every atom but H within 0.07 Å of its measured place, and every H within 0.16 Å. A measured place of H is often rough, above all where it was found with X-rays, which hardly see H and put it too near the atom that it is bonded to.", "Measured: volume 12.44 Å³/atom (293 K, diffraction)."], "notes_on_the_results": {"notes": ["Through its 4 O, Sn shares corners with 2 Sn (Sn–O–Sn 111°) and 4 P. Through its 1 C and 3 O, P shares corners with 4 Sn.", "The formation energy is relative to grey Sn, H₂ molecules, graphite, black P (measured enthalpies usually start from red P or else from white P, which lies higher) and O₂ molecules.", "The relaxed crystal is itself among the listed phases, and the Materials Project or the COD lists a sample in its space group.", "No moments survive from a start with parallel spins.", "The band gap is direct, at the zone-boundary point k = (0.5, 0, 0). The valence bands are as high at a point near k = (0.06, 0, 0.31), to within 0.01 eV. The conduction bands are as low at a point near k = (0.49, 0.22, −0.02), to within 0.01 eV. Here k is in the reciprocal axes of the conventional cell."]}, "run_times": {"relaxation_and_ground_state": ["The learned potential PET-MAD, first guess at the structure, which DFT may not use (32 atoms): 21 s on 4 vCPUs (Intel Xeon).", "r²SCAN+rVV10 single point, 2 runs (32 atoms): 11 s (24 k-points, spin-polarised) and 14 s (96 k-points) on 16 vCPUs (AMD EPYC).", "r²SCAN+rVV10 single point (32 atoms, 18 k-points): 11 s on 4 vCPUs (AMD EPYC).", "r²SCAN+rVV10 relaxation (32 atoms, 24 k-points, 9 steps): 22 s on 16 vCPUs (AMD EPYC).", "r²SCAN+rVV10 single point with band energies, 4 runs (32 atoms, 24 k-points): from 12 s (bands at 41 k-points) to 17 s (bands at 78 k-points) on 16 vCPUs (AMD EPYC), summing to 57 s.", "r²SCAN+rVV10+SOC single point with band energies (32 atoms, 18 k-points, bands at 16 k-points): 21 s on 16 vCPUs (AMD EPYC).", "Together these used 35 vCPU-minutes."]}}